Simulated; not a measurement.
{"material": "amorphous In₆₀Al₄₀ oxide", "family": "amorphous oxide semiconductors", "design": {"base": "In", "second": "Al", "second_percent": 40, "third": null, "third_percent": 0, "fourth": null, "fourth_percent": 0}, "nominal_atomic_percent": {"Al": 16.0, "In": 24.0, "O": 60.0}, "method": "One cell of this glass, which learned potentials quenched from the melt and DFT then relaxed. One cell's values scatter about the glass's. Springs kept the hot anions from pairing. So fast a quench leaves more disorder than a real glass has, and the composition may really crystallise or unmix. VASP then calculated the cells in r²SCAN+rVV10 at one k-point, without spin. A cell counts as relaxed if no force is over 0.15 eV/Å. A learned potential proposes how the ions follow a strain or a field, and directions in which it slides are pinned. That can leave one cell's modulus a fifth too high. The moduli are Voigt's averages, an upper bound. Neighbours are counted within 1.32 times the cation's usual distance to its three nearest anions, and their means are over the cations. The mean bond length averages each kind of bond's median. The formation energy is from the elements' crystals and molecules, whose runs had their own cutoff and k-meshes, with no correction. The electrons' responses are plain r²SCAN's. The spectrum is of independent electrons on a finer mesh, with the empty bands raised by HSE06's shift. Tauc's line is fitted where α is 30,000 to 200,000 per cm, and no gap is given where it ends well below the cells' lowest transitions. The index is at 633 nm, from ε∞ in a finite field, with that spectrum's dispersion.", "check_against_measurements": {"summary": "Against measurements on dense films and bulk glasses of oxides and oxynitrides, this method's mean error, and its root-mean-square error in a change, were: density 1% low and 5% (45 cases); Young's modulus 18% low and 21% (29 cases); index 1% high and 3% (34 cases); dielectric constant κ 3% low and 37% (76 cases); Tauc gap 13% low and 23% (31 cases, and 1 with no value). Over amorphous materials of all sorts, they were 1% high and 2% for 50 bond lengths, and 1% high and 13% for 53 coordination numbers. No formation energy or thermal conductivity was compared.", "properties": {"density": {"bar": "met", "least_change_taken_as_resolved": "12%"}, "Young's modulus": {"bar": "missed, with an error in a change of 21% (23% among films), against a bar of 11% and 64% for predicting no change", "least_change_taken_as_resolved": "26%"}, "refractive index": {"bar": "missed, with an error in a change of 4.1% among films, against a bar of 3.5% and 19% for predicting no change", "least_change_taken_as_resolved": "7%"}, "dielectric constant κ": {"bar": "missed, with an error in a change of 37% (45% among films), against a bar of 15% and 90% for predicting no change", "least_change_taken_as_resolved": "57%"}, "mean bond length": {"bar": "missed, with an error in a change of 2.7% among films, against a bar of 2% and 22% for predicting no change", "least_change_taken_as_resolved": "4%"}, "mean coordination number": {"bar": "missed, with an error in a change of 13% (15% among films), against a bar of 10% and 69% for predicting no change", "least_change_taken_as_resolved": "17%"}}}, "atoms_in_the_cell": {"Al": 16, "In": 24, "O": 60}, "density_g_per_cm3": 5.655, "youngs_modulus_gpa": 123.845, "mean_coordination": 5.4, "mean_bond_length_angstrom": 2.052, "formation_energy_ev_per_atom": -2.371, "bulk_modulus_gpa": 121.537, "shear_modulus_gpa": 46.553, "failures": [], "structure_from_the_learned_potential": {"cubic_cell_side_angstrom": 10.701, "positions_angstrom": {"Al": [[6.31, 4.105, 10.509], [5.453, 0.559, 2.14], [0.673, 0.219, 6.053], [1.937, 8.279, 7.239], [9.451, 7.678, 6.779], [3.453, 8.755, 1.954], [2.367, 0.923, 1.746], [2.16, 8.184, 9.986], [8.842, 10.468, 8.059], [1.209, 5.404, 8.847], [4.815, 5.273, 7.97], [2.455, 3.531, 3.303], [5.777, 8.774, 3.893], [4.931, 7.373, 10.55], [10.031, 9.133, 0.361], [3.366, 5.224, 0.325]], "In": [[7.843, 7.314, 9.07], [9.021, 4.092, 8.915], [8.504, 3.589, 3.037], [5.24, 8.036, 6.608], [5.825, 10.165, 9.913], [1.531, 8.908, 4.163], [9.33, 2.491, 5.962], [6.904, 0.431, 5.119], [5.057, 3.005, 4.779], [7.672, 5.373, 5.99], [3.556, 2.492, 9.987], [3.55, 6.043, 4.794], [8.689, 5.916, 0.955], [3.851, 0.177, 7.344], [0.144, 5.8, 5.33], [5.929, 5.606, 2.764], [0.434, 3.292, 0.546], [8.427, 1.24, 0.021], [6.482, 2.149, 8.1], [1.207, 6.114, 2.211], [8.929, 8.236, 3.413], [10.2, 0.803, 3.014], [0.934, 0.39, 9.261], [2.201, 3.218, 6.596]], "O": [[0.582, 1.958, 5.884], [2.112, 6.652, 0.417], [7.669, 6.862, 2.49], [2.167, 9.922, 6.009], [9.049, 6.158, 7.668], [5.864, 1.43, 3.59], [4.982, 9.483, 2.499], [5.431, 1.604, 6.371], [9.293, 7.617, 10.642], [2.457, 4.345, 9.597], [1.692, 5.023, 4.156], [7.414, 0.431, 8.901], [8.647, 1.778, 4.098], [4.666, 6.383, 1.264], [8.443, 8.778, 7.662], [3.952, 4.658, 6.511], [5.243, 9.666, 5.339], [5.449, 7.091, 4.37], [7.977, 3.536, 7.188], [2.384, 9.465, 8.541], [10.628, 10.211, 4.595], [8.752, 7.107, 5.276], [7.144, 4.299, 1.56], [1.586, 7.118, 8.624], [6.168, 6.299, 7.261], [9.514, 2.171, 1.562], [9.527, 10.337, 9.876], [3.741, 8.687, 0.176], [6.688, 0.379, 0.918], [10.113, 4.812, 1.991], [8.33, 0.736, 6.585], [0.153, 7.33, 3.547], [4.169, 4.497, 3.454], [4.023, 1.25, 1.427], [2.849, 7.556, 3.178], [1.771, 1.52, 0.139], [4.302, 6.278, 9.348], [2.198, 4.274, 1.597], [10.544, 5.012, 9.958], [10.156, 2.297, 9.496], [1.384, 2.031, 2.733], [9.402, 4.376, 4.929], [0.897, 4.776, 7.161], [9.68, 9.697, 1.994], [2.24, 10.002, 2.424], [7.478, 2.894, 9.945], [7.39, 9.461, 3.934], [4.641, 3.918, 0.419], [6.417, 8.193, 10.26], [3.012, 2.601, 4.762], [7.468, 5.454, 9.965], [10.576, 10.51, 7.546], [6.743, 4.313, 4.42], [2.467, 1.679, 8.008], [4.809, 1.121, 9.155], [5.116, 9.393, 8.081], [0.45, 7.782, 6.296], [3.226, 7.454, 6.303], [1.018, 9.277, 0.024], [5.488, 3.885, 8.748]]}}, "structure_relaxed_by_dft": {"cubic_cell_side_angstrom": 10.679, "positions_angstrom": {"Al": [[6.303, 4.088, 10.491], [5.443, 0.554, 2.137], [0.669, 0.225, 6.04], [1.928, 8.27, 7.226], [9.428, 7.674, 6.756], [3.444, 8.734, 1.952], [2.359, 0.922, 1.746], [2.154, 8.169, 9.965], [8.818, 10.445, 8.046], [1.198, 5.393, 8.832], [4.811, 5.254, 7.962], [2.446, 3.522, 3.297], [5.772, 8.76, 3.892], [4.926, 7.356, 10.538], [10.007, 9.115, 0.351], [3.364, 5.216, 0.323]], "In": [[7.8, 7.288, 9.03], [9.006, 4.084, 8.883], [8.489, 3.578, 3.027], [5.236, 8.015, 6.59], [5.795, 10.136, 9.904], [1.537, 8.883, 4.171], [9.311, 2.501, 5.953], [6.901, 0.445, 5.105], [5.044, 2.997, 4.764], [7.653, 5.374, 5.96], [3.559, 2.485, 9.965], [3.542, 6.031, 4.782], [8.686, 5.901, 0.939], [3.849, 0.17, 7.311], [0.146, 5.789, 5.328], [5.92, 5.583, 2.755], [0.441, 3.288, 0.534], [8.409, 1.231, 0.029], [6.479, 2.128, 8.079], [1.204, 6.103, 2.207], [8.91, 8.222, 3.394], [10.175, 0.799, 3.009], [0.938, 0.392, 9.237], [2.199, 3.21, 6.584]], "O": [[0.58, 1.961, 5.875], [2.115, 6.644, 0.416], [7.656, 6.838, 2.475], [2.166, 9.913, 6.001], [9.045, 6.148, 7.641], [5.856, 1.438, 3.575], [4.975, 9.461, 2.495], [5.413, 1.601, 6.351], [9.268, 7.604, 10.595], [2.444, 4.33, 9.579], [1.687, 5.009, 4.157], [7.39, 0.41, 8.9], [8.626, 1.768, 4.095], [4.652, 6.373, 1.271], [8.408, 8.764, 7.638], [3.944, 4.657, 6.503], [5.227, 9.656, 5.331], [5.454, 7.074, 4.38], [7.943, 3.548, 7.163], [2.37, 9.446, 8.532], [10.605, 10.19, 4.585], [8.72, 7.108, 5.255], [7.134, 4.277, 1.551], [1.577, 7.103, 8.604], [6.167, 6.285, 7.269], [9.505, 2.167, 1.554], [9.524, 10.327, 9.846], [3.741, 8.678, 0.173], [6.678, 0.374, 0.923], [10.103, 4.799, 1.995], [8.296, 0.765, 6.599], [0.158, 7.325, 3.538], [4.157, 4.487, 3.443], [4.017, 1.239, 1.414], [2.854, 7.531, 3.177], [1.764, 1.521, 0.144], [4.295, 6.256, 9.343], [2.199, 4.265, 1.592], [10.515, 5.01, 9.948], [10.146, 2.298, 9.455], [1.379, 2.032, 2.733], [9.385, 4.375, 4.906], [0.883, 4.757, 7.15], [9.643, 9.687, 1.979], [2.239, 9.983, 2.436], [7.472, 2.883, 9.921], [7.383, 9.451, 3.931], [4.639, 3.91, 0.43], [6.414, 8.172, 10.259], [3.004, 2.582, 4.75], [7.447, 5.439, 9.94], [10.55, 10.476, 7.522], [6.73, 4.3, 4.403], [2.458, 1.669, 7.993], [4.797, 1.109, 9.127], [5.091, 9.35, 8.077], [0.449, 7.775, 6.276], [3.215, 7.447, 6.285], [1.022, 9.256, 0.047], [5.462, 3.855, 8.735]]}}, "run_times": ["melt and quench on the learned potential PET-MAD-S 1.6, 6 runs (100 atoms): 2,269 to 4,224 s each on 16 vCPUs (AMD EPYC, Intel Xeon).", "r²SCAN+rVV10 relaxation in VASP, 6 runs (100 atoms): 556 to 1,866 s each on 16 vCPUs (AMD EPYC, Intel Xeon).", "r²SCAN response to a field in VASP, 4 runs (100 atoms): 1,176 to 2,407 s each on 16 vCPUs (AMD EPYC, Intel Xeon).", "r²SCAN+rVV10 force constants in VASP, 4 runs (100 atoms): 546 to 1,045 s each on 16 vCPUs (AMD EPYC, Intel Xeon).", "r²SCAN+rVV10 elastic constants in VASP, 6 runs (100 atoms): 1,019 to 1,671 s each on 16 vCPUs (AMD EPYC).", "HSE06 levels in VASP, 4 runs (100 atoms): 154 to 188 s each on 16 vCPUs (AMD EPYC, Intel Xeon).", "r²SCAN optical spectrum in VASP, 4 runs (100 atoms): 939 to 2,953 s each on 16 vCPUs (AMD EPYC, Intel Xeon)."]}